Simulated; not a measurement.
{"formula": "LaNi2As2", "space_group": "I4/mmm", "property": "orbital make-up of the electronic states", "method": {"name": "r²SCAN, with Löwdin's projections of the states", "program": "our DFT code", "known_error": "In our tests on 61 crystals, our DFT code and VASP agreed within 0.05 eV on a centre and 1 point on a share nine times in ten, but another choice of orbitals often changes a share by 10 to 60% of itself, and typically moves a centre by 0.1 eV, or by 0.3 for an early metal's d and 0.7 for a metal's p."}, "notes": ["Our DFT code projects the states on free atoms' orbitals, made orthogonal by Löwdin's method, and our own script averages over energy, so counts and shares are approximate.", "A shell's centre is the mean energy of the middle 80% of its filled states, over all its element's atoms, and its marks are the means around their 10% and 90% points. Its count includes its share of the bonds, so a formally empty shell has one too.", "Energies are from the Fermi level, and states are counted down to −12 eV, or −17 for La 5d, As 4s and As 4p. A shell may have gaps between its marks, so its centre is a mean and needn't be a level. Weight in a distant band can pull a mark far out, and the centre too.", "Densities of states are of both spins, and are converged to about 5%, except beside narrow peaks and in dips. Those at the Fermi level are averaged over about 0.1 eV, so beside a steep edge they take in its tail.", "The rest of the states lies in shells that aren't named, such as most elements' outer s, or in no orbital, as between the atoms. Most metals' empty p shells aren't projected on, so their neighbours' counts and shares take in part of that weight.", "The d shell of La is wide enough to take in part of the neighbours' states, so its weight in the filled states and at the Fermi level can be too high.", "The f shell of La is empty in the free atom, so its count is mixed in from other states, and its weight in the filled states and at the Fermi level depends much on the projection.", "The remaining notes are on the crystal's structure and ground state.", "A real form can lie above another if it is made at high pressure or temperature. DFT can also misrank two forms, as r²SCAN puts rutile above anatase, and hcp Co above bcc."], "caution": "The crystal's structure or ground state is in some doubt; see the notes after the results.", "values": {"filled_shells": {"La 5d": {"electrons_per_atom": 2.3, "centre_eV": null, "lower_mark_eV": null, "upper_mark_eV": -0.5}, "La 4f": {"electrons_per_atom": 0.2, "centre_eV": -2.03, "lower_mark_eV": -5.5, "upper_mark_eV": -0.2}, "Ni 3d": {"electrons_per_atom": 8.9, "centre_eV": -2.03, "lower_mark_eV": -3.9, "upper_mark_eV": -0.7}, "As 4s": {"electrons_per_atom": 1.6, "centre_eV": -11.94, "lower_mark_eV": -12.8, "upper_mark_eV": -7.8}, "As 4p": {"electrons_per_atom": 3.6, "centre_eV": -4.3, "lower_mark_eV": -6.1, "upper_mark_eV": -1.5}}, "states_at_the_fermi_level_per_eV_per_atom": 0.48, "mean_states_per_eV_per_atom_in_ranges_from_the_fermi_level": {"−1.5 to 0 eV": 0.84, "−0.3 to 0 eV": 0.5, "0 to 0.3 eV": 0.45, "0 to 1.5 eV": 0.4}, "shares_at_the_fermi_level_percent": {"Ni 3d": 44, "As 4p": 27, "La 5d": 16, "La 4f": 5, "As 4s": 3, "the rest": 5}, "states_at_the_fermi_level_per_eV_per_atom_of_its_element": {"La 5d": 0.39, "La 4f": 0.12, "Ni 3d": 0.53, "As 4s": 0.039, "As 4p": 0.33}}, "structure": {"cell": {"a": 4.12, "c": 10.19}, "sites": [["La", "2a", 0, 0, 0], ["Ni", "4d", 0, 0.5, 0.25], ["As", "4e", 0, 0, 0.3627]], "relaxed_in": "r²SCAN", "starting_structure": "a calculated one from the Materials Project"}, "ground_state": {"method": "r²SCAN", "program": "our DFT code", "energy_above_hull_meV_per_atom": 41, "magnetic_order": "none"}, "notes_on_the_results": {"notes": ["Part of La 5d lies far down, among the s bands, which pull its lower mark down to −9.5 eV, and can pull its centre too, which comes out at −3.05 eV, so neither is given as a value.", "Within 1.5 eV of the Fermi level the density of states, per eV and atom and averaged over about 0.1 eV, is highest (1.92) at −0.75 eV. It stays above half of that from −0.93 to −0.48 eV. Within 1.5 eV of the Fermi level it is lowest (0.30) at the upper end of that range.", "The remaining notes are on the crystal's structure and ground state.", "The crystal lies 41 meV per atom above another structure of this formula, one from our own calculations in space group Pnma."]}, "run_times": {"this_property": ["Our DFT code, r²SCAN single point with density of states (5 atoms, 9×9×9 k-mesh, 17×17×17 k-mesh for the density of states): 27 s on 4 vCPUs (AMD EPYC)."]}}